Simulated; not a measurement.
{"material": "amorphous Y₀.₆Hf₀.₄O₁.₄₆N₀.₁₆ on monolayer WS₂", "family": "amorphous insulators on monolayer channels", "design": {"channel": "WS2", "host": "Y", "guest": "Hf", "share": 0.4, "nitrogen": 0.1}, "what": "one periodic stack of amorphous Y₀.₆Hf₀.₄O₁.₄₆N₀.₁₆ and monolayer WS₂, with two interfaces", "formula": "Hf17W12Y25H8N7O65S24", "method": "A stack is periodic, with one perfect trigonal prismatic sheet of 12 formula units between the two faces of a film of the insulator. The film was melted and quenched alone by the learned potential PET-MAD, with every mass set to 25 u, and four hydrogens on each face, which extra anions balance (two H₂O in an oxide). Restraints kept it within 21 Å, the anions apart, and each hydrogen on an anion near its face. That potential, with D3's dispersion, laid the sheet on the film and set the stack's height. Then r²SCAN+rVV10 relaxed its atoms for up to about eight steps at Γ, and r²SCAN at one other k-point lined up the sheet and the film's middle by the potentials at their atoms. The insulator's edges are medians over 6 cells of the glass alone, which PET-MAD quenched and r²SCAN relaxed. They are from PBE0 with 1/ε∞ of exact exchange, in one snapshot of PET-MAD's zero-point and 300 K vibrations. The sheet is cut from the 2H crystal, as r²SCAN+rVV10 relaxes that. Its edges are the free sheet's in HSE06, each moved as spin–orbit coupling moves r²SCAN's. The code is our DFT code, but for the crystal, the spin–orbit shifts and the glass's ε∞, which are VASP's.", "check_against_measurements": {"summary": "This method failed its check, against 20 barriers for holes by photoemission on MoS₂ and WS₂ of one or more layers. A change of insulator was 1.31 eV off (root mean square), where 0.5 was allowed and predicting no change gives 1.28. The values were 1.0 eV off, and the worst, one each of TiO₂ and ZnO, 2.5 eV. Three changes of channel on silica were 0.95 eV off, against 0.57. Six conduction edges by internal photoemission were from 0.4 eV too low to 1.4 eV too high. These figures are from before hydrogen was tethered to the anions in the melt. The channel's gap, which the barrier for electrons subtracts, is unchecked, as are the density, the permittivity and the bonds.", "properties": {}}, "caveats": ["The barriers rest on the dipoles of the film's faces, which the potential and the assumed amount of hydrogen set, and the standard errors leave that out. The potential feels no long-range field, and nothing keeps a film unpolarised. So a stack's barriers are for the film's middle, between faces whose own can differ by 2 eV. An insulator that is grown on a sheet may meet it quite differently, and its screening of the sheet's gap isn't included.", "A stack has a gap if r²SCAN gives it over 0.3 eV at its one k-point. The others are averaged in, and the mean is unsound if they are the majority.", "By our own rule, a cell is partly crystallised if its cations' strongest Bragg peak is over half a perfect crystal's. Glassy ones have 0.15 to 0.4 of it, and some lie between.", "The hybrid's gaps of these glasses can miss those of real films by about 2 eV either way. Silica's is 9.9 eV against a measured 8.9 (Afanas'ev and Stesmans, 2000).", "The quick quench leaves defects in some films, such as molecules of water, or silicon with under four anions."], "against_photoemission": "This very pair wasn't compared. In the check's Y₂O₃ on monolayer WS₂, the barrier for holes is 1.40 eV below one group's measured value. Nitrogen moves the valence edge, and this design may miss by another amount.", "this_stack": {"electron_barrier_ev": 3.018, "hole_barrier_ev": 0.046, "r2scan_gap_at_one_k_point_ev": 1.234}, "mean_of_all_stacks": {"electron_barrier_ev": 2.778, "hole_barrier_ev": 0.283, "percent_with_a_gap": 100.0}, "partly_crystallised": false, "strongest_bragg_peak_of_the_cations": 0.423, "closest_pair_across_without_hydrogen": {"atoms": "S–O", "angstrom": 2.95}, "hydrogens_on_no_anion": 0, "oxygens_with_two_or_more_hydrogens": 0, "quench_ps": 14.1, "structure_from_learned_potential": {"lattice_angstrom": [[10.97, 0.0, 0.0], [-5.485, 9.5, 0.0], [0.0, 0.0, 23.79]], "sites_fractional": [["W", 0.1649, 0.6888, 0.0641], ["S", 0.8316, 0.3572, 0.9981], ["S", 0.8318, 0.3564, 0.1293], ["W", 0.3318, 0.023, 0.0647], ["S", 0.9992, 0.6903, 0.9985], ["S", 0.9982, 0.6887, 0.13], ["W", 0.1657, 0.189, 0.0651], ["S", 0.8325, 0.8559, 0.9981], ["S", 0.8313, 0.8571, 0.1298], ["W", 0.3324, 0.5234, 0.0642], ["S", 0.0004, 0.1884, 0.9987], ["S", 0.9964, 0.1894, 0.129], ["W", 0.4987, 0.856, 0.0637], ["S", 0.1654, 0.5223, 0.9981], ["S", 0.1649, 0.5215, 0.1296], ["W", 0.4993, 0.3579, 0.0658], ["S", 0.1657, 0.0231, 0.9988], ["S", 0.1657, 0.0228, 0.1309], ["W", 0.6646, 0.69, 0.064], ["S", 0.3337, 0.3558, 0.9998], ["S", 0.3312, 0.357, 0.131], ["W", 0.831, 0.0223, 0.0633], ["S", 0.4986, 0.6895, 0.998], ["S", 0.4986, 0.6902, 0.1297], ["W", 0.6662, 0.1901, 0.0637], ["S", 0.332, 0.8569, 0.9985], ["S", 0.3318, 0.8554, 0.1292], ["W", 0.8322, 0.5234, 0.0639], ["S", 0.4975, 0.1918, 0.0001], ["S", 0.5006, 0.1907, 0.1292], ["W", 0.9989, 0.8562, 0.0648], ["S", 0.6644, 0.5229, 0.9989], ["S", 0.6664, 0.5251, 0.1298], ["W", 0.9982, 0.3562, 0.0635], ["S", 0.6644, 0.023, 0.9977], ["S", 0.6659, 0.0235, 0.1292], ["O", 0.9077, 0.6133, 0.5514], ["O", 0.7528, 0.8589, 0.7027], ["Hf", 0.5264, 0.3621, 0.3092], ["O", 0.8744, 0.2413, 0.6938], ["Y", 0.238, 0.3192, 0.3955], ["Hf", 0.1967, 0.0407, 0.767], ["O", 0.0356, 0.9566, 0.5442], ["Hf", 0.6862, 0.2054, 0.8499], ["O", 0.0726, 0.1794, 0.2502], ["O", 0.5916, 0.987, 0.6402], ["Y", 0.2295, 0.3994, 0.7963], ["O", 0.1722, 0.6315, 0.68], ["Y", 0.8331, 0.6828, 0.3147], ["Y", 0.1724, 0.398, 0.2729], ["O", 0.215, 0.2877, 0.8777], ["Y", 0.6318, 0.5799, 0.4348], ["O", 0.1278, 0.1874, 0.6363], ["O", 0.6114, 0.8801, 0.2874], ["Hf", 0.5801, 0.0407, 0.3082], ["O", 0.6442, 0.6824, 0.3487], ["Y", 0.194, 0.7131, 0.389], ["O", 0.9631, 0.3383, 0.5858], ["O", 0.9243, 0.006, 0.3513], ["O", 0.6264, 0.0652, 0.7921], ["O", 0.0782, 0.153, 0.7773], ["Hf", 0.6199, 0.9249, 0.4892], ["O", 0.0659, 0.4666, 0.7694], ["O", 0.9357, 0.6465, 0.7781], ["Y", 0.866, 0.7279, 0.7019], ["Y", 0.6983, 0.4701, 0.6045], ["Y", 0.0408, 0.9731, 0.4237], ["O", 0.2534, 0.3512, 0.5419], ["Hf", 0.7634, 0.193, 0.6129], ["N", 0.8618, 0.2034, 0.8774], ["O", 0.8328, 0.3027, 0.4113], ["Y", 0.3114, 0.8991, 0.5174], ["O", 0.4946, 0.6804, 0.6482], ["O", 0.3435, 0.0952, 0.6987], ["Y", 0.0484, 0.5669, 0.5975], ["Hf", 0.3645, 0.768, 0.6324], ["Y", 0.5268, 0.0535, 0.7163], ["O", 0.4628, 0.3701, 0.6159], ["O", 0.3355, 0.1148, 0.5472], ["Hf", 0.417, 0.3203, 0.525], ["Y", 0.4882, 0.3369, 0.7189], ["Y", 0.0137, 0.1173, 0.869], ["O", 0.7921, 0.1651, 0.3046], ["O", 0.0124, 0.4596, 0.2557], ["O", 0.0629, 0.3292, 0.3503], ["O", 0.5189, 0.4871, 0.838], ["O", 0.4069, 0.9122, 0.3578], ["Hf", 0.7127, 0.5231, 0.8276], ["O", 0.8892, 0.5431, 0.666], ["Y", 0.9487, 0.0862, 0.6974], ["Y", 0.346, 0.5967, 0.5051], ["O", 0.489, 0.0361, 0.2357], ["Hf", 0.8912, 0.1567, 0.3918], ["O", 0.6765, 0.4636, 0.3717], ["N", 0.7133, 0.4715, 0.265], ["O", 0.2107, 0.8648, 0.7837], ["O", 0.8572, 0.7607, 0.45], ["O", 0.6667, 0.5649, 0.7417], ["Y", 0.8524, 0.4013, 0.3288], ["Y", 0.1704, 0.0662, 0.2775], ["O", 0.3729, 0.2075, 0.7962], ["O", 0.7645, 0.1182, 0.5196], ["O", 0.6541, 0.3652, 0.884], ["N", 0.2405, 0.1195, 0.3671], ["Y", 0.5218, 0.6662, 0.7404], ["O", 0.3494, 0.6325, 0.7978], ["O", 0.4003, 0.4471, 0.4546], ["O", 0.2104, 0.6694, 0.4764], ["Hf", 0.528, 0.7683, 0.362], ["O", 0.3611, 0.3968, 0.3125], ["O", 0.6637, 0.2783, 0.6759], ["Y", 0.6795, 0.2517, 0.477], ["Hf", 0.3858, 0.0788, 0.4016], ["O", 0.8434, 0.6782, 0.8778], ["N", 0.1568, 0.6739, 0.8667], ["Hf", 0.8703, 0.7695, 0.5347], ["Hf", 0.0331, 0.7618, 0.8452], ["O", 0.6846, 0.289, 0.5646], ["O", 0.5443, 0.1943, 0.34], ["N", 0.034, 0.1645, 0.4493], ["O", 0.5336, 0.7304, 0.4464], ["O", 0.0851, 0.9637, 0.8455], ["O", 0.4769, 0.2493, 0.4526], ["O", 0.3945, 0.2117, 0.2474], ["O", 0.679, 0.9828, 0.3998], ["Y", 0.2033, 0.0339, 0.6214], ["Y", 0.8518, 0.0022, 0.2671], ["Y", 0.421, 0.2854, 0.8822], ["O", 0.9878, 0.6304, 0.3488], ["Hf", 0.6789, 0.8476, 0.6177], ["Hf", 0.8843, 0.4115, 0.7273], ["O", 0.2556, 0.5786, 0.5894], ["O", 0.8464, 0.051, 0.6136], ["O", 0.5039, 0.0273, 0.4667], ["Y", 0.2886, 0.4173, 0.6347], ["O", 0.4066, 0.8206, 0.718], ["N", 0.4689, 0.8246, 0.5499], ["O", 0.0524, 0.9426, 0.7019], ["O", 0.7736, 0.7157, 0.6159], ["O", 0.2109, 0.9082, 0.4364], ["O", 0.6208, 0.4937, 0.5208], ["O", 0.9573, 0.8723, 0.2641], ["O", 0.7284, 0.843, 0.5342], ["O", 0.7396, 0.3614, 0.7874], ["O", 0.3236, 0.6257, 0.3559], ["Y", 0.0135, 0.1762, 0.5453], ["O", 0.2289, 0.8368, 0.6034], ["O", 0.4793, 0.0973, 0.8837], ["Hf", 0.2196, 0.6853, 0.7617], ["N", 0.3617, 0.4375, 0.7224], ["H", 0.4621, 0.9621, 0.2085], ["H", 0.7197, 0.4665, 0.2226], ["H", 0.4349, 0.1561, 0.2326], ["H", 0.9998, 0.5092, 0.2249], ["H", 0.9122, 0.2784, 0.9078], ["H", 0.1124, 0.5755, 0.8834], ["H", 0.4226, 0.0103, 0.8639], ["H", 0.2562, 0.7276, 0.8824]]}, "structure_after_r2scan": {"lattice_angstrom": [[10.97, 0.0, 0.0], [-5.485, 9.5, 0.0], [0.0, 0.0, 23.79]], "sites_fractional": [["W", 0.1852, 0.7361, 0.0644], ["S", 0.8525, 0.4041, 0.9972], ["S", 0.8525, 0.4034, 0.1296], ["W", 0.3529, 0.0697, 0.0653], ["S", 0.0197, 0.7376, 0.9981], ["S", 0.0182, 0.7359, 0.1304], ["W", 0.1859, 0.2371, 0.0653], ["S", 0.8535, 0.9036, 0.9974], ["S", 0.8519, 0.9048, 0.1297], ["W", 0.3528, 0.57, 0.0647], ["S", 0.0211, 0.2366, 0.9979], ["S", 0.0171, 0.2369, 0.1298], ["W", 0.5191, 0.9034, 0.0644], ["S", 0.187, 0.5704, 0.9983], ["S", 0.1849, 0.5689, 0.1302], ["W", 0.5199, 0.4043, 0.0658], ["S", 0.1871, 0.0711, 0.999], ["S", 0.1856, 0.0696, 0.131], ["W", 0.6857, 0.7368, 0.0639], ["S", 0.3534, 0.4029, 0.9992], ["S", 0.3522, 0.4039, 0.1316], ["W", 0.8523, 0.0707, 0.0631], ["S", 0.5186, 0.7364, 0.9982], ["S", 0.5197, 0.7369, 0.1304], ["W", 0.6864, 0.2368, 0.0635], ["S", 0.3517, 0.9032, 0.9986], ["S", 0.3514, 0.9015, 0.1306], ["W", 0.8521, 0.5703, 0.0637], ["S", 0.5171, 0.2374, 0.9997], ["S", 0.522, 0.2371, 0.1304], ["W", 0.0192, 0.9033, 0.0646], ["S", 0.6841, 0.569, 0.9982], ["S", 0.6875, 0.5721, 0.1307], ["W", 0.0188, 0.4032, 0.0635], ["S", 0.6842, 0.0691, 0.9975], ["S", 0.6878, 0.0711, 0.1296], ["O", 0.8988, 0.5903, 0.551], ["O", 0.7341, 0.83, 0.7009], ["Hf", 0.5462, 0.3726, 0.3198], ["O", 0.8142, 0.1804, 0.6966], ["Y", 0.2479, 0.2804, 0.4069], ["Hf", 0.1829, 0.0183, 0.7666], ["O", 0.0264, 0.932, 0.5519], ["Hf", 0.6665, 0.1908, 0.8523], ["O", 0.0979, 0.1999, 0.2534], ["O", 0.5764, 0.9607, 0.6368], ["Y", 0.2079, 0.3758, 0.7917], ["O", 0.1708, 0.6101, 0.6762], ["Y", 0.8493, 0.7082, 0.309], ["Y", 0.1997, 0.416, 0.2912], ["O", 0.1943, 0.271, 0.8776], ["Y", 0.6295, 0.5822, 0.4387], ["O", 0.116, 0.1631, 0.6378], ["O", 0.6355, 0.8909, 0.2849], ["Hf", 0.6087, 0.0506, 0.3181], ["O", 0.6356, 0.65, 0.3447], ["Y", 0.2026, 0.7115, 0.3815], ["O", 0.9569, 0.3099, 0.5966], ["O", 0.9056, 0.9816, 0.3513], ["O", 0.5908, 0.0414, 0.7987], ["O", 0.0572, 0.1291, 0.7762], ["Hf", 0.6134, 0.9193, 0.4835], ["O", 0.0414, 0.4384, 0.761], ["O", 0.9095, 0.6311, 0.7795], ["Y", 0.8464, 0.7015, 0.7004], ["Y", 0.6884, 0.4381, 0.6022], ["Y", 0.0297, 0.9394, 0.4158], ["O", 0.2326, 0.3215, 0.5408], ["Hf", 0.7514, 0.1562, 0.6038], ["N", 0.8434, 0.1846, 0.8785], ["O", 0.8365, 0.2938, 0.4181], ["Y", 0.3089, 0.8931, 0.5152], ["O", 0.4763, 0.6575, 0.6452], ["O", 0.3336, 0.0717, 0.7009], ["Y", 0.0382, 0.5424, 0.5977], ["Hf", 0.3566, 0.7559, 0.6298], ["Y", 0.5305, 0.0399, 0.7147], ["O", 0.454, 0.3619, 0.613], ["O", 0.3305, 0.0994, 0.5509], ["Hf", 0.4008, 0.3004, 0.528], ["Y", 0.4697, 0.316, 0.7162], ["Y", 0.9963, 0.0973, 0.8655], ["O", 0.8195, 0.1822, 0.3109], ["O", 0.0374, 0.4762, 0.2723], ["O", 0.0852, 0.3239, 0.3654], ["O", 0.5068, 0.4782, 0.837], ["O", 0.4119, 0.9052, 0.3541], ["Hf", 0.6998, 0.5093, 0.8263], ["O", 0.8791, 0.5189, 0.6661], ["Y", 0.9289, 0.0562, 0.6957], ["Y", 0.3427, 0.5935, 0.5018], ["O", 0.5339, 0.0645, 0.2409], ["Hf", 0.9009, 0.1521, 0.3967], ["O", 0.6793, 0.4404, 0.3891], ["N", 0.734, 0.4813, 0.2747], ["O", 0.1883, 0.839, 0.7833], ["O", 0.8551, 0.7426, 0.4515], ["O", 0.6465, 0.5404, 0.7398], ["Y", 0.8623, 0.4131, 0.3394], ["Y", 0.1965, 0.08, 0.2676], ["O", 0.3514, 0.1951, 0.7959], ["O", 0.7716, 0.0895, 0.5198], ["O", 0.6404, 0.355, 0.8845], ["N", 0.2243, 0.0824, 0.3573], ["Y", 0.5034, 0.6421, 0.7383], ["O", 0.3265, 0.6083, 0.7949], ["O", 0.4031, 0.4491, 0.4606], ["O", 0.2143, 0.6619, 0.466], ["Hf", 0.5349, 0.7582, 0.352], ["O", 0.3726, 0.3873, 0.328], ["O", 0.6416, 0.2693, 0.6745], ["Y", 0.6599, 0.2738, 0.4672], ["Hf", 0.3734, 0.0564, 0.3954], ["O", 0.8279, 0.6641, 0.8784], ["N", 0.1211, 0.6321, 0.8631], ["Hf", 0.8652, 0.7487, 0.536], ["Hf", 0.0171, 0.7439, 0.845], ["O", 0.6833, 0.2619, 0.5582], ["O", 0.5566, 0.1949, 0.3466], ["N", 0.0306, 0.1258, 0.4507], ["O", 0.527, 0.7291, 0.4363], ["O", 0.076, 0.9485, 0.8473], ["O", 0.4163, 0.2192, 0.4472], ["O", 0.4313, 0.235, 0.2521], ["O", 0.6765, 0.9849, 0.3942], ["Y", 0.1922, 0.0084, 0.6239], ["Y", 0.8777, 0.0275, 0.267], ["Y", 0.4027, 0.2768, 0.8794], ["O", 0.9906, 0.6528, 0.3499], ["Hf", 0.661, 0.8145, 0.6125], ["Hf", 0.8511, 0.3694, 0.723], ["O", 0.2457, 0.5658, 0.5832], ["O", 0.8326, 0.0129, 0.6111], ["O", 0.5057, 0.0314, 0.4644], ["Y", 0.2668, 0.3999, 0.6324], ["O", 0.3923, 0.8069, 0.7165], ["N", 0.4643, 0.817, 0.5452], ["O", 0.0369, 0.9179, 0.7026], ["O", 0.7543, 0.6831, 0.6136], ["O", 0.2073, 0.8918, 0.4341], ["O", 0.6151, 0.4426, 0.5128], ["O", 0.9741, 0.89, 0.2552], ["O", 0.7006, 0.7944, 0.5284], ["O", 0.7229, 0.3402, 0.7878], ["O", 0.3332, 0.6304, 0.3348], ["Y", 0.0068, 0.1403, 0.5463], ["O", 0.2172, 0.8167, 0.6001], ["O", 0.4599, 0.0909, 0.8906], ["Hf", 0.2025, 0.664, 0.7575], ["N", 0.3414, 0.4162, 0.7196], ["H", 0.5131, 0.9887, 0.2155], ["H", 0.735, 0.4607, 0.233], ["H", 0.4752, 0.18, 0.2399], ["H", 0.0409, 0.5489, 0.2487], ["H", 0.9056, 0.2721, 0.9025], ["H", 0.0624, 0.5275, 0.8718], ["H", 0.4028, 0.001, 0.8726], ["H", 0.2186, 0.6653, 0.8788]]}, "definitions": "The barrier for holes is the channel's valence edge less the insulator's, and that for electrons is the insulator's conduction edge less the channel's. By our own rule, the glass's valence edge passes over one filled level for every 20 anions, which in oxides usually puts it 0.2 to 0.7 eV under the highest, and with nitrogen can put it further. Its conduction edge passes over up to as many empty levels that are spread over fewer than ten atoms.", "run_times": ["r²SCAN and HSE06 on the channel in our DFT code, 2 runs (3 to 12 atoms): 22 to 28 s each on 16 vCPUs (AMD EPYC, Intel Xeon).", "melt, quench and vibrations of the glass with PET-MAD, 6 runs (97 atoms): 1,439 to 2,413 s each on 4 vCPUs (AMD EPYC).", "r²SCAN relaxation of the glass in our DFT code, 6 runs (97 atoms): 101 to 722 s each on 16 vCPUs (AMD EPYC, Intel Xeon).", "levels of the glass in our DFT code, once with HSE06 and twice with dielectric-dependent PBE0, 6 runs (97 atoms): 387 to 1,169 s each on 16 vCPUs (AMD EPYC, Intel Xeon).", "melt and quench of the film with PET-MAD, 16 runs (122 atoms): 1,320 to 3,031 s each on 4 vCPUs (AMD EPYC).", "relaxation of the sheet on the film with PET-MAD and D3, 16 runs (158 atoms): 363 to 605 s each on 4 vCPUs (AMD EPYC).", "r²SCAN+rVV10 relaxation of the stack in our DFT code, 15 runs (158 atoms): 81 to 156 s each on 16 vCPUs (AMD EPYC, Intel Xeon).", "r²SCAN+rVV10 relaxation of the stack in our DFT code, with no result as it stopped with an error, 2 runs: 309 to 461 s each on 16 vCPUs (AMD EPYC)."]}